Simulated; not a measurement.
{"formula": "Ag4As", "space_group": "I4/m", "property": "optical response and colour of a metal", "method": {"name": "r²SCAN", "program": "dft", "known_error": "In our tests on 21 metals, its reflectance near 633 nm missed the measured one by 4 percentage points in the median, but by 19 to 28 in copper, TiN and AuAl₂, and in an earlier test by 38 in VN."}, "notes": ["The spectrum is that of independent particles, without local fields or spin–orbit coupling. The free electrons' damping isn't calculated, but taken as 0.1 eV. The transitions between bands are smeared by 0.1 eV, and their lifetimes, which would smooth peaks and dips, are left out.", "A reflectance is a flat surface's at normal incidence, and the colour is that of its mirror reflection in daylight. They and ε are means over polarisations. The film is free-standing and has that mean ε, and the sunlight is AM1.5G. The sphere is far smaller than the wavelength, and a value for a range is a mean over photon energy.", "r²SCAN puts the filled d bands of Ag too high, so any transitions from them begin too low, in a true metal by some tenths of an eV.", "The lowest plasmon is taken as the first energy at which ε₁ rises through zero with an ε₂ under 2, or under 5 if that zero is sharp."], "structure": {"cell": {"a": 6.547, "c": 4.124}, "sites": [["Ag", "8h", 0.197, 0.3973, 0], ["As", "2a", 0, 0, 0]], "relaxed_in": "r²SCAN", "starting_structure": "a calculated one from the Alexandria database"}, "values": {"unscreened_plasma_energy_of_free_electrons_eV": 4.88, "least_unscreened_plasma_energy_over_polarisations_eV": 4.21, "polarisation_of_plasmon_and_onset": "across c", "lowest_plasmon_eV": null, "interband_onset_eV": null, "reflectance_percent": {"450 nm": 58, "550 nm": 59, "633 nm": 60, "650 nm": 60}, "permittivity_at_633_nm": {"ε1": -5.6, "ε2": 21}, "interband_ε2": {"0.5 eV": 22, "0.75 eV": 32, "1 eV": 45, "1.25 eV": 33, "1.5 eV": 26, "2 eV": 20, "3 eV": 9.5, "5 eV": 5.9}, "plasmonic_quality_−ε1/ε2_at_633_nm": 0.27, "colour_CIELAB": {"L*": 81, "a*": 0, "b*": 1, "C*": 1}, "sunlight_absorbed_by_an_opaque_piece_percent": 38, "daylight_through_a_10_nm_film_percent": 23, "width_of_hyperbolic_range_eV": 0.0, "absorption_of_a_small_sphere_in_water_um2_per_um3": {"400 to 700 nm": 18, "700 to 1350 nm": 4.7}, "mean_interband_ε2_from_800_to_2500_nm": 33}, "ground_state": {"method": "r²SCAN", "program": "dft", "energy_above_hull_meV_per_atom": 88, "magnetic_order": "none"}, "notes_on_the_results": {"notes": ["The free electrons' plasma energy is 4.88 eV (5.2 across c and 4.2 along c). The plasmon is given for light polarised across c, where the crystal conducts best. That polarisation's ε₁ first rises through zero at 0.78 eV, but with an ε₂ of 37 that is too damped to count as a plasmon. That polarisation has no plasmon up to 22 eV.", "Up to 8 eV, the mean ε₂ of the transitions between bands has a local peak of 46 at 1.0 eV. For light polarised across c, the ε₂ of the transitions between bands is already over 1 at 0.3 eV, the lowest energy that is looked at, so no onset is given.", "At 633 nm, depending on the polarisation, it reflects 61% across c and 57% along c, a contrast of 5 points by the unrounded values.", "The absorption of a small sphere of it in water has no strong, clear peak between 0.5 and 5 eV, but rises to 82 μm² per μm³ by 5 eV. The sphere's plasmon needs ε₁ near −3.5 and a small ε₂.", "From 0.67 eV to 0.78 eV, ε₁ is negative for one polarisation and positive for another. But to count as hyperbolic it has to be larger in size than ε₂ in both, and no such range is 0.05 eV wide. Within that stretch it comes nearest at 0.73 eV, where ε is −5.5 + 34i across c and 5.2 + 40i along c."]}, "run_times": {"this_property": ["r²SCAN single point with independent-particle optics (5 atoms, 768 k-points, 384-point k-mesh for the optics, 73 bands, k·p interpolation between the k-points): 35 s on 4 vCPUs (AMD EPYC)."]}}